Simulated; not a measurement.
{"formula": "ZrZnIn2", "space_group": "P4/mmm", "property": "electric field gradients and quadrupole couplings", "method": {"name": "r²SCAN", "program": "dft", "known_error": "In our tests on 74 crystals, 83 quadrupole couplings of various elements lay typically 10% from the measured ones, and within 25% four times in five, though small ones can be far off."}, "notes": ["The gradients are for atoms at rest. Vzz is the tensor's principal value of largest size. A coupling is the size of eQVzz/h, for the isotope's tabulated quadrupole moment Q (Stone, IAEA, INDC(NDS)-0833, 2021).", "Spin–orbit coupling is left out, which can move the gradients at and beside In. In our tests it moved some heavy elements' by next to nothing, and Bi's in Bi₂Se₃ by over half."], "caution": "Some of these results are doubtful; see the notes after them.", "structure": {"cell": {"a": 4.32, "c": 4.285}, "sites": [["Zr", "1a", 0, 0, 0], ["Zn", "1c", 0.5, 0.5, 0], ["In", "2e", 0, 0.5, 0.5]], "relaxed_in": "r²SCAN", "starting_structure": "a calculated one from the Alexandria database"}, "values": {"sites": {"Zr": {"Vzz_1e21_V_per_m2": 0.84, "asymmetry": 0.0, "isotope": "91Zr", "quadrupole_coupling_size_MHz": 3.58, "highest_NQR_line_MHz": 1.07}, "Zn": {"Vzz_1e21_V_per_m2": 4.8, "asymmetry": 0.0, "isotope": "67Zn", "quadrupole_coupling_size_MHz": 14.2, "highest_NQR_line_MHz": 4.25}, "In": {"Vzz_1e21_V_per_m2": 14.3, "asymmetry": 0.18, "Vzz_axis": "at right angles to c", "isotope": "115In", "quadrupole_coupling_size_MHz": 267, "highest_NQR_line_MHz": 44.3}}}, "ground_state": {"method": "r²SCAN", "program": "dft", "energy_above_hull_meV_per_atom": 7, "magnetic_order": "none"}, "notes_on_the_results": {"notes": ["By Löwdin's projections, In's p orbital along the axis of Vzz holds 0.71 electrons, and the two across it 0.88 each on average. These counts move charge from anions to cations, so they compare only between sites with like neighbours, and to about 0.03 electron. In our tests an imbalance of under 0.2 electron followed the gradient poorly.", "At Zr and Zn, a coarser mesh of k-points may change the gradient by up to a quarter, or by 0.04 × 10²¹ V/m² where it is small."]}, "run_times": {"this_property": ["r²SCAN single point with electric field gradients (4 atoms, 12,168 k-points): 13 s on 16 vCPUs (AMD EPYC).", "r²SCAN single point with electric field gradients (4 atoms, 4,950 k-points): 21 s on 4 vCPUs (AMD EPYC).", "r²SCAN single point (4 atoms, 2,560 k-points): 16 s on 4 vCPUs (AMD EPYC).", "Together these used 5.9 vCPU-minutes."]}}